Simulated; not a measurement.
{"material": "amorphous Ge₀.₉Al₀.₁O₁.₉₅ on GaN", "family": "amorphous insulators on GaN and silicon carbide", "design": {"channel": "GaN", "host": "Ge", "guest": "Al", "share": 0.1, "nitrogen": 0}, "what": "one cell of amorphous Ge₀.₉Al₀.₁O₁.₉₅", "formula": "Al4Ge35O76", "method": "Quenched from the melt with the learned potential PET-MAD, which also gave the vibrations, and relaxed with its cell in r²SCAN (our DFT code). The gap with vibrations is from one snapshot, so its difference from the gap at rest is noisy. A gap is at Γ. It passes over one filled level for every 20 anions, and up to as many empty ones that are spread over fewer than ten atoms. The optical permittivity is from r²SCAN in VASP.", "check_against_measurements": {"summary": "Barriers for holes were compared with 18 photoemission values from three groups, mostly of simple oxides on GaN. A change of insulator within one group's values was 0.63 eV off, against 1.03 eV for predicting no change, but among the metal oxides alone it was hardly better than predicting no change. Barriers for electrons failed the same check (1.6 eV off, no better than no change), and oxynitrides, the interface's own dipole and the other properties are unchecked.", "properties": {"barrier for holes": {"bar": "missed, with an error in a change of 0.63 eV, where 0.5 was allowed and predicting no change gives 1.03", "least_change_taken_as_resolved": "0.65 eV"}}, "failed": {"barrier for electrons": "an error in a change of 1.63 eV, against a bar of 0.50 and 1.60 for predicting no change"}}, "known_limit": "Against 12 measured cases on GaN and SiC, ten of this method's conduction edges were within about 0.8 eV, as often high as low. MgO's was about 3 eV too low, and that of an oxide of Al and Ti 1.5 eV too high. So a change in the barrier for electrons between insulators was no better than predicting none.", "caveats": ["By our own rule, a cell is partly crystallised if its cations' strongest Bragg peak is over half a perfect crystal's. Glassy ones have 0.15 to 0.4 of it, and some lie between.", "The hybrid's gaps of these glasses can miss those of real films by about 2 eV either way. Silica's is 9.9 eV against a measured 8.9 (Afanas'ev and Stesmans, 2000), and MgO's barriers on GaN are 2.3 eV for holes and 0.1 for electrons, against a measured 1.2 and 2.8 (Supardan and colleagues, 2019)."], "quench_ps": 14.1, "partly_crystallised": false, "density_g_cm3": 3.49, "optical_permittivity_zz": 2.556, "gap_ev": {"r2scan": 3.608, "hse06": 4.797, "dielectric_dependent_pbe0": 7.045, "dielectric_dependent_pbe0_with_vibrations": 6.83}, "cations": {"Al": {"anions_around": 4.0, "median_bond_angstrom": 1.731}, "Ge": {"anions_around": 4.057, "median_bond_angstrom": 1.75}}, "largest_force_left_ev_angstrom": 0.034, "structure_from_learned_potential": {"lattice_angstrom": [[12.383, 0.0, 0.0], [0.0, 12.383, 0.0], [0.0, 0.0, 12.383]], "sites_fractional": [["O", 0.6628, 0.3686, 0.5655], ["O", 0.8725, 0.2763, 0.9263], ["O", 0.474, 0.2679, 0.7198], ["O", 0.124, 0.8926, 0.0681], ["Ge", 0.6779, 0.7709, 0.8159], ["O", 0.5667, 0.0232, 0.5666], ["O", 0.6817, 0.1067, 0.2108], ["Ge", 0.5296, 0.8637, 0.2422], ["Ge", 0.7693, 0.5414, 0.3788], ["Ge", 0.8535, 0.823, 0.1816], ["O", 0.9546, 0.1678, 0.3941], ["Ge", 0.2312, 0.1887, 0.0111], ["Ge", 0.7992, 0.5809, 0.1239], ["O", 0.5677, 0.3112, 0.1548], ["Ge", 0.4832, 0.9398, 0.4831], ["O", 0.4753, 0.3679, 0.468], ["Ge", 0.6784, 0.2465, 0.2228], ["Ge", 0.8611, 0.6225, 0.7392], ["Ge", 0.7495, 0.2496, 0.8567], ["Ge", 0.9275, 0.9867, 0.6981], ["O", 0.8387, 0.5652, 0.2563], ["O", 0.0364, 0.8984, 0.6767], ["O", 0.734, 0.8738, 0.8978], ["O", 0.8141, 0.7181, 0.0942], ["Ge", 0.4694, 0.8055, 0.6797], ["Ge", 0.5773, 0.5966, 0.9961], ["O", 0.69, 0.3275, 0.9744], ["O", 0.9706, 0.0877, 0.6132], ["O", 0.6391, 0.4956, 0.362], ["O", 0.8378, 0.9445, 0.112], ["O", 0.3561, 0.6027, 0.1781], ["Al", 0.0246, 0.6432, 0.919], ["O", 0.697, 0.3383, 0.7648], ["O", 0.2445, 0.3794, 0.467], ["O", 0.0817, 0.0342, 0.2428], ["O", 0.2462, 0.31, 0.0817], ["Ge", 0.0684, 0.7719, 0.7257], ["Ge", 0.3728, 0.7225, 0.1018], ["O", 0.1003, 0.5508, 0.8447], ["O", 0.7233, 0.0744, 0.9922], ["O", 0.1497, 0.5172, 0.6079], ["O", 0.9103, 0.0057, 0.8386], ["O", 0.517, 0.9583, 0.3468], ["O", 0.7654, 0.6682, 0.4433], ["Ge", 0.2739, 0.08, 0.5255], ["O", 0.3759, 0.556, 0.5575], ["O", 0.8325, 0.4987, 0.6862], ["O", 0.5797, 0.8525, 0.7542], ["O", 0.6493, 0.6518, 0.8891], ["O", 0.1786, 0.4679, 0.2249], ["O", 0.9761, 0.6799, 0.6747], ["Ge", 0.3103, 0.9978, 0.765], ["Ge", 0.8226, 0.35, 0.0398], ["O", 0.0963, 0.1338, 0.0205], ["O", 0.4556, 0.6795, 0.7368], ["O", 0.5363, 0.4837, 0.7139], ["O", 0.2749, 0.755, 0.0065], ["O", 0.362, 0.183, 0.4898], ["O", 0.6646, 0.5473, 0.0966], ["O", 0.7261, 0.1245, 0.7978], ["Al", 0.1898, 0.8452, 0.9404], ["Ge", 0.2397, 0.5907, 0.2586], ["O", 0.3086, 0.5132, 0.7709], ["Al", 0.608, 0.3767, 0.4282], ["O", 0.4936, 0.2406, 0.9511], ["O", 0.9857, 0.8089, 0.2249], ["O", 0.3444, 0.965, 0.4884], ["O", 0.1861, 0.7193, 0.2282], ["O", 0.2463, 0.0765, 0.6648], ["O", 0.2373, 0.6006, 0.3983], ["O", 0.6899, 0.8697, 0.4921], ["O", 0.0473, 0.6632, 0.0554], ["O", 0.2749, 0.0772, 0.0956], ["Ge", 0.7716, 0.0077, 0.8742], ["Ge", 0.7105, 0.0077, 0.1168], ["Ge", 0.2497, 0.5141, 0.5086], ["Ge", 0.0868, 0.7629, 0.1417], ["O", 0.4926, 0.7008, 0.0308], ["O", 0.3468, 0.3052, 0.2846], ["Ge", 0.4174, 0.5536, 0.6913], ["Ge", 0.8932, 0.1656, 0.5228], ["O", 0.5915, 0.7526, 0.307], ["Ge", 0.0816, 0.1386, 0.3427], ["O", 0.6622, 0.2698, 0.356], ["Ge", 0.706, 0.7802, 0.3876], ["O", 0.1551, 0.0914, 0.4521], ["O", 0.4861, 0.8083, 0.5394], ["O", 0.5077, 0.4716, 0.9739], ["Ge", 0.1827, 0.5702, 0.7358], ["Ge", 0.5526, 0.347, 0.0209], ["O", 0.7593, 0.7195, 0.7143], ["Ge", 0.3595, 0.3076, 0.4267], ["O", 0.1946, 0.712, 0.7032], ["O", 0.803, 0.2953, 0.1667], ["O", 0.8921, 0.6326, 0.876], ["O", 0.2821, 0.2177, 0.8816], ["O", 0.0784, 0.7767, 0.8724], ["O", 0.3544, 0.8789, 0.7081], ["O", 0.1227, 0.2524, 0.2709], ["Ge", 0.4187, 0.2058, 0.8364], ["O", 0.8754, 0.2821, 0.5939], ["O", 0.4256, 0.0678, 0.8119], ["O", 0.4033, 0.8307, 0.1891], ["Ge", 0.2248, 0.3345, 0.2198], ["Ge", 0.5818, 0.3556, 0.684], ["Al", 0.812, 0.4059, 0.584], ["O", 0.7881, 0.9557, 0.6711], ["O", 0.6083, 0.9116, 0.1337], ["O", 0.8423, 0.4548, 0.4569], ["Ge", 0.1385, 0.0324, 0.1145], ["O", 0.8704, 0.4809, 0.0474], ["O", 0.2254, 0.9589, 0.8691], ["O", 0.7876, 0.8539, 0.3001], ["O", 0.7711, 0.0977, 0.4936], ["Ge", 0.7066, 0.9919, 0.5576]]}, "structure_after_r2scan": {"lattice_angstrom": [[12.576, -0.215, -0.131], [-0.215, 12.253, 0.206], [-0.131, 0.206, 11.944]], "sites_fractional": [["O", 0.6623, 0.3688, 0.5769], ["O", 0.8638, 0.2737, 0.9475], ["O", 0.4615, 0.2754, 0.7155], ["O", 0.1248, 0.8936, 0.065], ["Ge", 0.6826, 0.7673, 0.8133], ["O", 0.5754, 0.0223, 0.5635], ["O", 0.6896, 0.1162, 0.1994], ["Ge", 0.5346, 0.87, 0.2322], ["Ge", 0.7803, 0.5416, 0.3795], ["Ge", 0.8497, 0.8365, 0.1758], ["O", 0.9612, 0.179, 0.3898], ["Ge", 0.2212, 0.2, 0.999], ["Ge", 0.8037, 0.5903, 0.1223], ["O", 0.5606, 0.3101, 0.1766], ["Ge", 0.4867, 0.9425, 0.4761], ["O", 0.4764, 0.3814, 0.4578], ["Ge", 0.6773, 0.2508, 0.2382], ["Ge", 0.8578, 0.6158, 0.7413], ["Ge", 0.7424, 0.2237, 0.8816], ["Ge", 0.9459, 0.9785, 0.6943], ["O", 0.8518, 0.5809, 0.2588], ["O", 0.0427, 0.8862, 0.6629], ["O", 0.7384, 0.8739, 0.8948], ["O", 0.8113, 0.7305, 0.0866], ["Ge", 0.4701, 0.8028, 0.6788], ["Ge", 0.577, 0.5958, 0.0062], ["O", 0.6845, 0.3111, 0.0021], ["O", 0.9827, 0.0859, 0.607], ["O", 0.6571, 0.4824, 0.3523], ["O", 0.8357, 0.9612, 0.1017], ["O", 0.3472, 0.6104, 0.1944], ["Al", 0.0249, 0.6372, 0.9274], ["O", 0.672, 0.3178, 0.798], ["O", 0.2473, 0.3666, 0.4707], ["O", 0.0697, 0.038, 0.2342], ["O", 0.2294, 0.3277, 0.0597], ["Ge", 0.0704, 0.7566, 0.7176], ["Ge", 0.373, 0.7235, 0.1029], ["O", 0.0994, 0.542, 0.8612], ["O", 0.7204, 0.0828, 0.9633], ["O", 0.1498, 0.4877, 0.6271], ["O", 0.9264, 0.9918, 0.8382], ["O", 0.5287, 0.9646, 0.3383], ["O", 0.7619, 0.6657, 0.4456], ["Ge", 0.2841, 0.0828, 0.5083], ["O", 0.3677, 0.5467, 0.5688], ["O", 0.8232, 0.4856, 0.7043], ["O", 0.5879, 0.8492, 0.7446], ["O", 0.6495, 0.6501, 0.8945], ["O", 0.162, 0.4803, 0.2136], ["O", 0.9722, 0.6669, 0.668], ["Ge", 0.3175, 0.9975, 0.7608], ["Ge", 0.8169, 0.3542, 0.0547], ["O", 0.0907, 0.134, 0.9999], ["O", 0.4511, 0.6776, 0.746], ["O", 0.5383, 0.4864, 0.7224], ["O", 0.2748, 0.7527, 0.0041], ["O", 0.3723, 0.1823, 0.4551], ["O", 0.6685, 0.5512, 0.1091], ["O", 0.7603, 0.1296, 0.7739], ["Al", 0.1899, 0.8437, 0.9381], ["Ge", 0.2268, 0.5972, 0.2661], ["O", 0.3106, 0.5072, 0.794], ["Al", 0.6095, 0.3727, 0.4329], ["O", 0.482, 0.2394, 0.9633], ["O", 0.9794, 0.8228, 0.2256], ["O", 0.3509, 0.9665, 0.4768], ["O", 0.1781, 0.7291, 0.241], ["O", 0.2636, 0.0816, 0.653], ["O", 0.2186, 0.592, 0.4107], ["O", 0.691, 0.8598, 0.4995], ["O", 0.0387, 0.6639, 0.0681], ["O", 0.2645, 0.0927, 0.0964], ["Ge", 0.7844, 0.0008, 0.8415], ["Ge", 0.7108, 0.0208, 0.1016], ["Ge", 0.2427, 0.4984, 0.5204], ["Ge", 0.0785, 0.7695, 0.1501], ["O", 0.4916, 0.6964, 0.0375], ["O", 0.3399, 0.3366, 0.2663], ["Ge", 0.4159, 0.5471, 0.706], ["Ge", 0.8978, 0.1643, 0.5194], ["O", 0.5912, 0.7548, 0.3001], ["Ge", 0.0808, 0.1425, 0.3344], ["O", 0.6574, 0.2546, 0.378], ["Ge", 0.7049, 0.779, 0.3861], ["O", 0.1607, 0.0902, 0.4417], ["O", 0.482, 0.8071, 0.5331], ["O", 0.5094, 0.4688, 0.9824], ["Ge", 0.1845, 0.5553, 0.7515], ["Ge", 0.5502, 0.3423, 0.0345], ["O", 0.76, 0.7133, 0.7113], ["Ge", 0.3626, 0.318, 0.4116], ["O", 0.1922, 0.6957, 0.6983], ["O", 0.7992, 0.3176, 0.1954], ["O", 0.8946, 0.6343, 0.8799], ["O", 0.278, 0.2216, 0.8673], ["O", 0.0822, 0.7686, 0.8688], ["O", 0.3614, 0.8776, 0.7101], ["O", 0.1209, 0.2565, 0.2541], ["Ge", 0.4141, 0.2085, 0.8384], ["O", 0.8702, 0.274, 0.5953], ["O", 0.4272, 0.0692, 0.8206], ["O", 0.4069, 0.8388, 0.1813], ["Ge", 0.2148, 0.3511, 0.2024], ["Ge", 0.5801, 0.3565, 0.6967], ["Al", 0.8118, 0.3992, 0.5926], ["O", 0.7978, 0.9524, 0.6772], ["O", 0.6087, 0.9216, 0.1172], ["O", 0.8531, 0.4615, 0.4688], ["Ge", 0.1315, 0.0371, 0.1056], ["O", 0.8661, 0.4881, 0.0469], ["O", 0.2249, 0.9584, 0.8602], ["O", 0.7839, 0.8616, 0.297], ["O", 0.7857, 0.0819, 0.482], ["Ge", 0.7105, 0.9861, 0.5568]]}, "run_times": ["r²SCAN and HSE06 on the channel's crystal in our DFT code (4 atoms): 11 s on 16 vCPUs (Intel Xeon).", "melt, quench and vibrations of the glass with PET-MAD, 6 runs (115 atoms): 907 to 3,920 s each on 4 vCPUs (AMD EPYC, Intel Xeon).", "r²SCAN relaxation of the glass in our DFT code, 6 runs (115 atoms): 128 to 476 s each on 16 vCPUs (AMD EPYC, Intel Xeon).", "levels of the glass in our DFT code, once with HSE06 and twice with dielectric-dependent PBE0, 6 runs (115 atoms): 392 to 1,211 s each on 16 vCPUs (AMD EPYC).", "melt and quench of the insulator on the channel with PET-MAD, 10 runs (295 atoms): 743 to 2,589 s each on 16 vCPUs (AMD EPYC, Intel Xeon).", "r²SCAN relaxation of the stack in our DFT code, 10 runs (385 atoms): 401 to 747 s each on 16 vCPUs (AMD EPYC)."]}